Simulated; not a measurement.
{"material": "amorphous Al₀.₆Hf₀.₄O₁.₇ on SiGe", "family": "amorphous insulators on silicon, germanium and other cubic channels", "design": {"channel": "SiGe", "host": "Al", "guest": "Hf", "share": 0.4, "nitrogen": 0}, "what": "one periodic stack of amorphous Al₀.₆Hf₀.₄O₁.₇ and SiGe(001), with two interfaces", "formula": "Al30Hf20Ge44O101Si44", "method": "A stack is periodic, with two abrupt interfaces on SiGe(001), and has no native oxide, interlayer, hydrogen or fixed charge. The insulator has just enough extra anions to take the electrons of the faces' cut bonds. The channel is an unstrained, ordered cell of eight atoms, and not a random alloy. The insulator was melted and quenched between the faces by the learned potential PET-MAD, with every mass set to 25 u, under restraints that keep the channel whole, its back bonds free of anions, the anions apart and the film unpolarised. Then r²SCAN relaxed it for up to about eight steps at one k-point, with the channel's inner planes held, and lined up the two sides by the potentials at their atoms. The insulator's edges are medians over 6 cells of the glass alone, which PET-MAD quenched and r²SCAN relaxed. They are from PBE0 with 1/ε∞ of exact exchange, in one snapshot of PET-MAD's zero-point and 300 K vibrations. The channel's edges are HSE06's at r²SCAN's lattice, with the valence edge raised as spin–orbit coupling raises r²SCAN's. The code is our DFT code, but for the channel's lattice and spin–orbit shift and the glass's ε∞, which are VASP's.", "check_against_measurements": {"summary": "This method failed its check, against internal photoemission from one group on 12 channels and photoemission from seven groups on silicon. Between channels, a change in the insulator's conduction edge over the channel's valence edge was 0.68 eV off (root mean square), where 0.5 was allowed and predicting no change gives 0.70. A change of insulator was 0.69 eV off for electrons, against 0.64, and 0.87 for holes, against 0.92. Without silica, both were about twice as far off as predicting no change. Against internal photoemission, the conduction edges of insulators other than silica lay 0.5 eV too low on silicon, on average, and 0.5 eV too high on germanium. Barriers for holes were 0.7 eV too high on average, and Al₂O₃'s and HfO₂'s on silicon 0.9 to 2.3 eV too high. Nine of the alloy channels weren't compared, SiGe among them. The channel's gap, which the barrier for electrons subtracts, is unchecked, as are the density, the permittivity and the bonds.", "properties": {}}, "caveats": ["The potential feels no long-range field, and it sets where the ions near the interface end up, and so the interface's dipole. Melting eight pairs again in r²SCAN moved their mean barriers by up to 0.7 eV, and the standard errors leave that out.", "A stack has a gap if r²SCAN gives it over 0.3 eV at its one k-point. The others are averaged in, and the mean is unsound if they are the majority.", "By our own rule, a cell is partly crystallised if its cations' strongest Bragg peak is over half a perfect crystal's. Glassy ones have 0.15 to 0.4 of it, and some lie between.", "The hybrid's gaps of these glasses can miss those of real films by about 2 eV either way. Silica's is 9.9 eV against a measured 8.9 (Afanas'ev and Stesmans, 2000)."], "this_stack": {"electron_barrier_ev": 2.536, "hole_barrier_ev": 3.395, "r2scan_gap_at_one_k_point_ev": 1.01}, "mean_of_all_stacks": {"electron_barrier_ev": 2.112, "hole_barrier_ev": 3.82, "percent_with_a_gap": 100.0}, "partly_crystallised": false, "strongest_bragg_peak_of_the_cations": 0.186, "mean_atom_of_the_channel_faces": {"bonds_to_insulator_anions": 2.062, "bonds_to_insulator_cations": 0.062, "bonds_along_the_face": 0.0, "share_with_under_four_bonds": 0.0}, "largest_force_left_ev_angstrom": 0.04, "quench_ps": 13.8, "structure_from_learned_potential": {"lattice_angstrom": [[11.106, 0.0, 0.0], [0.0, 11.106, 0.0], [0.0, 0.0, 31.425]], "sites_fractional": [["Si", 0.997, 0.9845, 0.4381], ["Ge", 0.1949, 0.2242, 0.4496], ["Si", 0.0226, 0.5104, 0.4433], ["Ge", 0.2321, 0.7197, 0.4451], ["Si", 0.5194, 0.004, 0.4506], ["Ge", 0.7336, 0.2114, 0.439], ["Si", 0.5098, 0.5049, 0.4405], ["Ge", 0.7807, 0.7922, 0.4399], ["Si", 0.1098, 0.3679, 0.3972], ["Ge", 0.3719, 0.1182, 0.4081], ["Si", 0.1245, 0.8634, 0.3981], ["Ge", 0.3713, 0.6125, 0.3977], ["Si", 0.623, 0.3692, 0.3991], ["Ge", 0.8783, 0.1118, 0.3937], ["Si", 0.6165, 0.8784, 0.3984], ["Ge", 0.8839, 0.6254, 0.4007], ["Si", 0.9968, 0.2451, 0.3522], ["Ge", 0.2486, 0.9996, 0.3568], ["Si", 0.0019, 0.7467, 0.3533], ["Ge", 0.2415, 0.4923, 0.3536], ["Si", 0.4961, 0.245, 0.3569], ["Ge", 0.7412, 0.9955, 0.3517], ["Si", 0.4991, 0.7448, 0.3552], ["Ge", 0.7482, 0.5002, 0.3558], ["Si", 0.1223, 0.125, 0.3092], ["Ge", 0.3778, 0.375, 0.3092], ["Si", 0.1223, 0.625, 0.3092], ["Ge", 0.3778, 0.875, 0.3092], ["Si", 0.6223, 0.125, 0.3092], ["Ge", 0.8778, 0.375, 0.3092], ["Si", 0.6223, 0.625, 0.3092], ["Ge", 0.8778, 0.875, 0.3092], ["Si", 0.0027, 0.0, 0.2651], ["Ge", 0.2472, 0.25, 0.2651], ["Si", 0.0027, 0.5, 0.2651], ["Ge", 0.2472, 0.75, 0.2651], ["Si", 0.5027, 0.0, 0.2651], ["Ge", 0.7472, 0.25, 0.2651], ["Si", 0.5027, 0.5, 0.2651], ["Ge", 0.7472, 0.75, 0.2651], ["Si", 0.1223, 0.375, 0.2209], ["Ge", 0.3778, 0.125, 0.2209], ["Si", 0.1223, 0.875, 0.2209], ["Ge", 0.3778, 0.625, 0.2209], ["Si", 0.6223, 0.375, 0.2209], ["Ge", 0.8778, 0.125, 0.2209], ["Si", 0.6223, 0.875, 0.2209], ["Ge", 0.8778, 0.625, 0.2209], ["Si", 0.0027, 0.25, 0.1767], ["Ge", 0.2472, 0.0, 0.1767], ["Si", 0.0027, 0.75, 0.1767], ["Ge", 0.2472, 0.5, 0.1767], ["Si", 0.5027, 0.25, 0.1767], ["Ge", 0.7472, 0.0, 0.1767], ["Si", 0.5027, 0.75, 0.1767], ["Ge", 0.7472, 0.5, 0.1767], ["Si", 0.1223, 0.125, 0.1325], ["Ge", 0.3778, 0.375, 0.1325], ["Si", 0.1223, 0.625, 0.1325], ["Ge", 0.3778, 0.875, 0.1325], ["Si", 0.6223, 0.125, 0.1325], ["Ge", 0.8778, 0.375, 0.1325], ["Si", 0.6223, 0.625, 0.1325], ["Ge", 0.8778, 0.875, 0.1325], ["Si", 0.003, 0.0045, 0.0856], ["Ge", 0.2462, 0.2492, 0.088], ["Si", 0.0035, 0.5055, 0.089], ["Ge", 0.2423, 0.7517, 0.0888], ["Si", 0.5059, 0.0031, 0.0859], ["Ge", 0.7446, 0.2489, 0.087], ["Si", 0.5036, 0.5059, 0.0897], ["Ge", 0.7449, 0.7521, 0.0872], ["Si", 0.1299, 0.3872, 0.0466], ["Ge", 0.383, 0.1345, 0.0421], ["Si", 0.1235, 0.8743, 0.0415], ["Ge", 0.3814, 0.6344, 0.048], ["Si", 0.6222, 0.385, 0.0452], ["Ge", 0.8814, 0.1363, 0.0405], ["Si", 0.6282, 0.8793, 0.0401], ["Ge", 0.89, 0.6415, 0.0448], ["Si", 0.9989, 0.2825, 0.0018], ["Ge", 0.2822, 0.9729, 0.0002], ["Si", 0.9879, 0.7744, 0.9943], ["Ge", 0.2695, 0.5048, 0.9982], ["Si", 0.4827, 0.2881, 0.0006], ["Ge", 0.7757, 0.9869, 0.9931], ["Si", 0.4826, 0.768, 0.002], ["Ge", 0.7859, 0.4869, 0.0053], ["Hf", 0.3516, 0.9336, 0.8937], ["Al", 0.1618, 0.1378, 0.9305], ["O", 0.6952, 0.5194, 0.5163], ["O", 0.7837, 0.1918, 0.8198], ["O", 0.528, 0.677, 0.9639], ["O", 0.9668, 0.3699, 0.8225], ["O", 0.9331, 0.5407, 0.6634], ["Al", 0.2715, 0.2245, 0.8599], ["O", 0.5539, 0.4498, 0.5793], ["O", 0.1271, 0.602, 0.4594], ["O", 0.7153, 0.0366, 0.9397], ["O", 0.7224, 0.9577, 0.8465], ["Hf", 0.6751, 0.9437, 0.6077], ["O", 0.0692, 0.1987, 0.9684], ["O", 0.0087, 0.4188, 0.5739], ["Al", 0.2102, 0.5896, 0.7683], ["Al", 0.0621, 0.2754, 0.7912], ["O", 0.7969, 0.2832, 0.7404], ["O", 0.969, 0.9365, 0.8291], ["Hf", 0.4794, 0.6959, 0.767], ["Hf", 0.4205, 0.8305, 0.6484], ["Al", 0.9391, 0.5912, 0.7171], ["O", 0.9997, 0.5003, 0.8969], ["O", 0.5204, 0.6951, 0.5416], ["O", 0.0026, 0.1705, 0.5483], ["Al", 0.0409, 0.0176, 0.741], ["Al", 0.1138, 0.851, 0.5865], ["O", 0.2323, 0.3025, 0.5806], ["O", 0.6193, 0.3528, 0.8034], ["O", 0.4776, 0.5624, 0.8103], ["O", 0.7289, 0.7659, 0.5851], ["Al", 0.1787, 0.418, 0.7239], ["Al", 0.5757, 0.0916, 0.7408], ["Al", 0.099, 0.3058, 0.5488], ["O", 0.8086, 0.2658, 0.9234], ["O", 0.2866, 0.768, 0.4946], ["O", 0.9811, 0.7581, 0.5933], ["O", 0.0824, 0.9686, 0.6193], ["Hf", 0.7963, 0.3814, 0.7911], ["O", 0.0512, 0.3264, 0.7385], ["Al", 0.0463, 0.2499, 0.69], ["O", 0.8946, 0.9582, 0.7398], ["O", 0.7297, 0.7784, 0.4945], ["O", 0.2952, 0.303, 0.7369], ["O", 0.753, 0.5387, 0.9502], ["Al", 0.1215, 0.5865, 0.9263], ["Hf", 0.3732, 0.1939, 0.7803], ["O", 0.2807, 0.7049, 0.7942], ["O", 0.5842, 0.6296, 0.4501], ["O", 0.6215, 0.2575, 0.5365], ["O", 0.2057, 0.8697, 0.8581], ["O", 0.4916, 0.8316, 0.8055], ["O", 0.1644, 0.4655, 0.798], ["Hf", 0.6032, 0.6171, 0.6], ["Al", 0.2715, 0.3116, 0.6361], ["O", 0.7217, 0.7936, 0.9222], ["O", 0.7019, 0.3391, 0.6535], ["Hf", 0.84, 0.4278, 0.9056], ["Hf", 0.3942, 0.8349, 0.5392], ["O", 0.6892, 0.628, 0.6587], ["O", 0.1066, 0.1163, 0.8799], ["O", 0.7932, 0.9799, 0.5524], ["Al", 0.1748, 0.032, 0.6546], ["O", 0.6258, 0.1016, 0.4585], ["O", 0.8958, 0.8818, 0.9806], ["O", 0.5272, 0.9523, 0.883], ["O", 0.9111, 0.2517, 0.6631], ["O", 0.5159, 0.245, 0.737], ["O", 0.8037, 0.3283, 0.5733], ["O", 0.4603, 0.6673, 0.6311], ["O", 0.9196, 0.6549, 0.5187], ["O", 0.3935, 0.7863, 0.7182], ["O", 0.1772, 0.9539, 0.7612], ["O", 0.3995, 0.2984, 0.8318], ["Hf", 0.5909, 0.2751, 0.6023], ["Al", 0.2814, 0.3757, 0.9211], ["Al", 0.6713, 0.1944, 0.9273], ["O", 0.5828, 0.8936, 0.6671], ["Hf", 0.4459, 0.4006, 0.7136], ["O", 0.5671, 0.5942, 0.8926], ["O", 0.4772, 0.4367, 0.4848], ["O", 0.399, 0.8725, 0.9787], ["O", 0.4166, 0.037, 0.7435], ["Al", 0.305, 0.1536, 0.58], ["O", 0.8069, 0.8885, 0.6488], ["O", 0.8648, 0.729, 0.7031], ["O", 0.2782, 0.9316, 0.6761], ["O", 0.1684, 0.446, 0.9536], ["O", 0.2982, 0.2172, 0.919], ["O", 0.8178, 0.2222, 0.486], ["O", 0.0494, 0.9038, 0.5359], ["Al", 0.7635, 0.2308, 0.69], ["Hf", 0.7405, 0.8863, 0.7101], ["O", 0.5571, 0.5354, 0.7276], ["O", 0.9076, 0.3913, 0.9848], ["O", 0.0437, 0.6943, 0.9571], ["O", 0.3936, 0.4679, 0.8996], ["O", 0.8044, 0.5525, 0.5948], ["O", 0.0027, 0.1225, 0.7831], ["O", 0.4979, 0.9032, 0.5917], ["Al", 0.5773, 0.9531, 0.8201], ["O", 0.9589, 0.4351, 0.481], ["Al", 0.0968, 0.4653, 0.8497], ["O", 0.3789, 0.3811, 0.9812], ["O", 0.5933, 0.245, 0.8829], ["O", 0.1757, 0.2847, 0.4998], ["Al", 0.3137, 0.9206, 0.7314], ["O", 0.3074, 0.5221, 0.7292], ["O", 0.541, 0.1078, 0.8046], ["O", 0.3709, 0.7481, 0.8888], ["O", 0.2579, 0.1514, 0.6358], ["O", 0.4745, 0.9405, 0.4937], ["O", 0.5713, 0.2222, 0.9687], ["O", 0.9012, 0.8966, 0.4652], ["O", 0.1863, 0.3557, 0.8746], ["O", 0.0887, 0.0992, 0.6966], ["O", 0.1691, 0.6089, 0.8713], ["Al", 0.6271, 0.661, 0.5017], ["Hf", 0.8824, 0.8208, 0.5372], ["Hf", 0.8753, 0.4943, 0.5335], ["Al", 0.0976, 0.0534, 0.5269], ["O", 0.3233, 0.064, 0.8495], ["Hf", 0.8392, 0.0262, 0.801], ["Hf", 0.8762, 0.4032, 0.6255], ["O", 0.6494, 0.7455, 0.7399], ["O", 0.0881, 0.5766, 0.7318], ["O", 0.286, 0.6234, 0.9551], ["O", 0.2378, 1.0, 0.945], ["Hf", 0.1283, 0.0142, 0.8293], ["Al", 0.5815, 0.4057, 0.5247], ["O", 0.8136, 0.5311, 0.7466], ["Al", 0.2579, 0.7219, 0.8492], ["Hf", 0.7994, 0.1661, 0.5447], ["O", 0.2715, 0.8155, 0.5881], ["O", 0.4519, 0.179, 0.5926], ["Hf", 0.5315, 0.4497, 0.852], ["O", 0.1974, 0.1985, 0.8067], ["O", 0.7429, 0.4616, 0.8556], ["O", 0.1518, 0.3584, 0.6693], ["Hf", 0.8543, 0.7047, 0.6355], ["O", 0.4119, 0.3663, 0.6535], ["O", 0.6867, 0.0926, 0.6985], ["O", 0.2475, 0.0524, 0.5442], ["Al", 0.6299, 0.2147, 0.8311], ["Al", 0.4189, 0.6192, 0.9193], ["O", 0.0842, 0.0715, 0.4689], ["Al", 0.6598, 0.658, 0.93], ["O", 0.6725, 0.9737, 0.7667], ["Al", 0.6795, 0.925, 0.8995], ["Al", 0.6935, 0.6081, 0.7154], ["O", 0.6976, 0.1246, 0.6035]]}, "structure_after_r2scan": {"lattice_angstrom": [[11.106, 0.0, 0.0], [0.0, 11.106, 0.0], [0.0, 0.0, 31.425]], "sites_fractional": [["Si", 0.9958, 0.9862, 0.4362], ["Ge", 0.1948, 0.229, 0.4479], ["Si", 0.022, 0.5134, 0.4421], ["Ge", 0.2326, 0.7206, 0.4436], ["Si", 0.5185, 0.007, 0.4494], ["Ge", 0.733, 0.2139, 0.4385], ["Si", 0.5117, 0.5054, 0.4397], ["Ge", 0.7788, 0.7956, 0.4389], ["Si", 0.1079, 0.3691, 0.3964], ["Ge", 0.3694, 0.1197, 0.4082], ["Si", 0.1248, 0.8633, 0.3977], ["Ge", 0.371, 0.6121, 0.3975], ["Si", 0.6237, 0.3693, 0.3987], ["Ge", 0.8762, 0.1147, 0.3931], ["Si", 0.6142, 0.8787, 0.398], ["Ge", 0.8815, 0.6289, 0.401], ["Si", 0.9963, 0.2456, 0.3514], ["Ge", 0.2481, 0.9997, 0.3562], ["Si", 0.0012, 0.7468, 0.3529], ["Ge", 0.2413, 0.4919, 0.353], ["Si", 0.4953, 0.2455, 0.3566], ["Ge", 0.7402, 0.9946, 0.3513], ["Si", 0.4985, 0.744, 0.3547], ["Ge", 0.7489, 0.5007, 0.3555], ["Si", 0.1223, 0.125, 0.3092], ["Ge", 0.3778, 0.375, 0.3092], ["Si", 0.1223, 0.625, 0.3092], ["Ge", 0.3778, 0.875, 0.3092], ["Si", 0.6223, 0.125, 0.3092], ["Ge", 0.8778, 0.375, 0.3092], ["Si", 0.6223, 0.625, 0.3092], ["Ge", 0.8778, 0.875, 0.3092], ["Si", 0.0027, 0.0, 0.2651], ["Ge", 0.2472, 0.25, 0.2651], ["Si", 0.0027, 0.5, 0.2651], ["Ge", 0.2472, 0.75, 0.2651], ["Si", 0.5027, 0.0, 0.2651], ["Ge", 0.7472, 0.25, 0.2651], ["Si", 0.5027, 0.5, 0.2651], ["Ge", 0.7472, 0.75, 0.2651], ["Si", 0.1223, 0.375, 0.2209], ["Ge", 0.3778, 0.125, 0.2209], ["Si", 0.1223, 0.875, 0.2209], ["Ge", 0.3778, 0.625, 0.2209], ["Si", 0.6223, 0.375, 0.2209], ["Ge", 0.8778, 0.125, 0.2209], ["Si", 0.6223, 0.875, 0.2209], ["Ge", 0.8778, 0.625, 0.2209], ["Si", 0.0027, 0.25, 0.1767], ["Ge", 0.2472, 0.0, 0.1767], ["Si", 0.0027, 0.75, 0.1767], ["Ge", 0.2472, 0.5, 0.1767], ["Si", 0.5027, 0.25, 0.1767], ["Ge", 0.7472, 0.0, 0.1767], ["Si", 0.5027, 0.75, 0.1767], ["Ge", 0.7472, 0.5, 0.1767], ["Si", 0.1223, 0.125, 0.1325], ["Ge", 0.3778, 0.375, 0.1325], ["Si", 0.1223, 0.625, 0.1325], ["Ge", 0.3778, 0.875, 0.1325], ["Si", 0.6223, 0.125, 0.1325], ["Ge", 0.8778, 0.375, 0.1325], ["Si", 0.6223, 0.625, 0.1325], ["Ge", 0.8778, 0.875, 0.1325], ["Si", 0.0033, 0.0033, 0.0855], ["Ge", 0.247, 0.2482, 0.0881], ["Si", 0.0044, 0.5035, 0.089], ["Ge", 0.2441, 0.75, 0.0888], ["Si", 0.5056, 0.0025, 0.0858], ["Ge", 0.7461, 0.2473, 0.0872], ["Si", 0.5044, 0.5053, 0.0897], ["Ge", 0.7463, 0.7505, 0.0876], ["Si", 0.1302, 0.3852, 0.0462], ["Ge", 0.3826, 0.1328, 0.041], ["Si", 0.124, 0.8713, 0.0413], ["Ge", 0.3817, 0.6319, 0.047], ["Si", 0.6226, 0.3825, 0.0452], ["Ge", 0.8819, 0.1345, 0.0396], ["Si", 0.6289, 0.8767, 0.0402], ["Ge", 0.8899, 0.6386, 0.0444], ["Si", 0.9997, 0.2808, 0.0014], ["Ge", 0.2815, 0.9702, 0.9997], ["Si", 0.9891, 0.7709, 0.9942], ["Ge", 0.2697, 0.5012, 0.9978], ["Si", 0.4849, 0.2856, 0.0003], ["Ge", 0.7776, 0.9822, 0.9938], ["Si", 0.4841, 0.7668, 0.0017], ["Ge", 0.7858, 0.484, 0.0054], ["Hf", 0.3553, 0.9314, 0.8936], ["Al", 0.1639, 0.1363, 0.9301], ["O", 0.6957, 0.5213, 0.5158], ["O", 0.7896, 0.1902, 0.8188], ["O", 0.5297, 0.6763, 0.9633], ["O", 0.9728, 0.3678, 0.8214], ["O", 0.9374, 0.5426, 0.6622], ["Al", 0.2757, 0.2206, 0.86], ["O", 0.5554, 0.4525, 0.5796], ["O", 0.1288, 0.6023, 0.4579], ["O", 0.7173, 0.0332, 0.9404], ["O", 0.7277, 0.9571, 0.8469], ["Hf", 0.6757, 0.9467, 0.6078], ["O", 0.0704, 0.1984, 0.9675], ["O", 0.0094, 0.4226, 0.5728], ["Al", 0.2155, 0.5868, 0.7676], ["Al", 0.069, 0.2743, 0.7904], ["O", 0.8035, 0.2842, 0.7399], ["O", 0.9746, 0.9348, 0.8292], ["Hf", 0.4849, 0.6942, 0.7667], ["Hf", 0.4257, 0.8317, 0.6486], ["Al", 0.9444, 0.5915, 0.7162], ["O", 0.0046, 0.4961, 0.8963], ["O", 0.5222, 0.6963, 0.5407], ["O", 0.0016, 0.1748, 0.5469], ["Al", 0.0457, 0.0178, 0.7404], ["Al", 0.113, 0.8533, 0.5842], ["O", 0.2315, 0.3031, 0.5797], ["O", 0.6258, 0.3518, 0.8034], ["O", 0.4823, 0.5596, 0.8097], ["O", 0.7307, 0.7689, 0.5847], ["Al", 0.1848, 0.4149, 0.7235], ["Al", 0.5819, 0.0895, 0.7412], ["Al", 0.0983, 0.3093, 0.5477], ["O", 0.8136, 0.2611, 0.923], ["O", 0.2903, 0.7678, 0.4928], ["O", 0.981, 0.7598, 0.5916], ["O", 0.0838, 0.966, 0.6191], ["Hf", 0.8023, 0.3808, 0.791], ["O", 0.0584, 0.3224, 0.7376], ["Al", 0.0504, 0.2498, 0.6886], ["O", 0.9007, 0.9559, 0.74], ["O", 0.7281, 0.7814, 0.4935], ["O", 0.3025, 0.301, 0.7365], ["O", 0.7522, 0.5343, 0.9502], ["Al", 0.126, 0.5845, 0.9261], ["Hf", 0.3791, 0.1915, 0.7805], ["O", 0.2852, 0.7024, 0.7936], ["O", 0.5858, 0.6302, 0.449], ["O", 0.6205, 0.2604, 0.5375], ["O", 0.2122, 0.8677, 0.8569], ["O", 0.4983, 0.8301, 0.8048], ["O", 0.1703, 0.4618, 0.7972], ["Hf", 0.6062, 0.6203, 0.5991], ["Al", 0.2761, 0.3085, 0.6347], ["O", 0.7251, 0.79, 0.9215], ["O", 0.7029, 0.3404, 0.6539], ["Hf", 0.8451, 0.4245, 0.9066], ["Hf", 0.3954, 0.8355, 0.5379], ["O", 0.6929, 0.6307, 0.6583], ["O", 0.1138, 0.1164, 0.8787], ["O", 0.7889, 0.9834, 0.5523], ["Al", 0.1773, 0.0298, 0.6539], ["O", 0.6257, 0.1035, 0.4573], ["O", 0.8973, 0.8788, 0.9802], ["O", 0.5312, 0.9489, 0.8826], ["O", 0.9141, 0.2539, 0.6623], ["O", 0.5228, 0.2433, 0.7371], ["O", 0.8055, 0.3319, 0.5727], ["O", 0.4638, 0.669, 0.6308], ["O", 0.9168, 0.6589, 0.5174], ["O", 0.3969, 0.7847, 0.7183], ["O", 0.1818, 0.9539, 0.7606], ["O", 0.4056, 0.2953, 0.8319], ["Hf", 0.5829, 0.277, 0.6034], ["Al", 0.2864, 0.3723, 0.9216], ["Al", 0.6755, 0.1914, 0.9275], ["O", 0.5855, 0.895, 0.6673], ["Hf", 0.4518, 0.3963, 0.7128], ["O", 0.5699, 0.5924, 0.8919], ["O", 0.4798, 0.4389, 0.4844], ["O", 0.3994, 0.8703, 0.9782], ["O", 0.4226, 0.0347, 0.7433], ["Al", 0.3017, 0.153, 0.5776], ["O", 0.8084, 0.8896, 0.6484], ["O", 0.8723, 0.7306, 0.7023], ["O", 0.283, 0.9323, 0.6758], ["O", 0.171, 0.4428, 0.9529], ["O", 0.3018, 0.2135, 0.919], ["O", 0.8142, 0.226, 0.4862], ["O", 0.0445, 0.9087, 0.5346], ["Al", 0.7672, 0.2314, 0.6899], ["Hf", 0.7467, 0.8843, 0.7103], ["O", 0.5608, 0.5329, 0.7266], ["O", 0.9078, 0.3895, 0.984], ["O", 0.0438, 0.6905, 0.9567], ["O", 0.3977, 0.4653, 0.8996], ["O", 0.8045, 0.5556, 0.5943], ["O", 0.008, 0.1213, 0.7827], ["O", 0.4994, 0.903, 0.5915], ["Al", 0.5826, 0.9512, 0.8205], ["O", 0.959, 0.4391, 0.4802], ["Al", 0.1028, 0.4626, 0.8495], ["O", 0.3808, 0.3777, 0.9801], ["O", 0.5993, 0.2416, 0.8826], ["O", 0.176, 0.2869, 0.4985], ["Al", 0.3187, 0.9197, 0.7312], ["O", 0.3131, 0.5192, 0.7282], ["O", 0.5476, 0.1061, 0.8045], ["O", 0.3756, 0.7462, 0.8881], ["O", 0.2583, 0.1489, 0.6337], ["O", 0.4747, 0.9436, 0.4927], ["O", 0.5736, 0.2216, 0.9678], ["O", 0.8981, 0.9002, 0.4631], ["O", 0.1931, 0.3534, 0.8741], ["O", 0.0911, 0.0984, 0.6955], ["O", 0.1732, 0.607, 0.8707], ["Al", 0.6278, 0.6619, 0.5006], ["Hf", 0.8785, 0.824, 0.5367], ["Hf", 0.8769, 0.4978, 0.5329], ["Al", 0.0937, 0.0574, 0.5247], ["O", 0.3291, 0.0614, 0.8487], ["Hf", 0.8448, 0.024, 0.8011], ["Hf", 0.8732, 0.4052, 0.6254], ["O", 0.6543, 0.743, 0.7393], ["O", 0.0934, 0.5728, 0.731], ["O", 0.2871, 0.6212, 0.9537], ["O", 0.2382, 0.9968, 0.9442], ["Hf", 0.1336, 0.0119, 0.8286], ["Al", 0.582, 0.4084, 0.5251], ["O", 0.8179, 0.5316, 0.7455], ["Al", 0.2629, 0.7194, 0.8486], ["Hf", 0.7948, 0.1704, 0.5449], ["O", 0.2698, 0.8167, 0.5848], ["O", 0.4488, 0.1788, 0.589], ["Hf", 0.5351, 0.4474, 0.852], ["O", 0.2035, 0.1967, 0.8059], ["O", 0.7492, 0.4588, 0.8564], ["O", 0.1594, 0.3565, 0.6687], ["Hf", 0.8576, 0.707, 0.6351], ["O", 0.4214, 0.3554, 0.6519], ["O", 0.6928, 0.0924, 0.699], ["O", 0.2435, 0.0537, 0.5416], ["Al", 0.6365, 0.2134, 0.8309], ["Al", 0.4212, 0.6172, 0.9189], ["O", 0.0816, 0.0744, 0.4668], ["Al", 0.6617, 0.6552, 0.9295], ["O", 0.6784, 0.9709, 0.7668], ["Al", 0.6836, 0.9226, 0.8997], ["Al", 0.6965, 0.6055, 0.7146], ["O", 0.6932, 0.1283, 0.6042]]}, "definitions": "The barrier for holes is the channel's valence edge less the insulator's, and that for electrons is the insulator's conduction edge less the channel's. By our own rule, the glass's valence edge passes over one filled level for every 20 anions, which in oxides usually puts it 0.2 to 0.7 eV under the highest, and with nitrogen can put it further. Its conduction edge passes over up to as many empty levels that are spread over fewer than ten atoms.", "run_times": ["r²SCAN and HSE06 on the channel's crystal in our DFT code (8 atoms): 40 s on 16 vCPUs (AMD EPYC).", "melt, quench and vibrations of the glass with PET-MAD, 6 runs (108 atoms): 1,012 to 2,528 s each on 4 vCPUs (AMD EPYC, Intel Xeon).", "r²SCAN relaxation of the glass in our DFT code, 6 runs (108 atoms): 90 to 277 s each on 16 vCPUs (AMD EPYC, Intel Xeon).", "levels of the glass in our DFT code, once with HSE06 and twice with dielectric-dependent PBE0, 6 runs (108 atoms): 257 to 540 s each on 16 vCPUs (AMD EPYC, Intel Xeon).", "melt and quench of the insulator on the channel with PET-MAD, 10 runs (239 atoms): 541 to 3,159 s each on 16 vCPUs (AMD EPYC, Intel Xeon).", "r²SCAN relaxation of the stack in our DFT code, 10 runs (239 atoms): 146 to 323 s each on 16 vCPUs (AMD EPYC, Intel Xeon)."]}